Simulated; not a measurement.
{"material": "amorphous SiO₂/largely crystalline HfO₂ with an oxide layer of Ra, at 3.6×10¹⁴ cations/cm²", "family": "thinner and thicker dipole layers between amorphous silica and largely crystalline hafnia", "design": {"dopant": "Ra", "codopant": null, "share": 50, "cations": 4}, "added_cations_1e14_per_cm2": {"Ra": 3.63}, "method": "Learned potentials made this structure. NEP89 quenched the two films, and PET-MAD relaxed them, and then, with every mass set to 25 u, melted the middle of the stack at 5000 K, held it at 3200 K for 4.5 ps, cooled it to 1400 K in 9 ps and then to 100 K, and relaxed it. r²SCAN at 500 eV (PAW, Γ point, dipole correction) then relaxed it for up to 12 steps, towards 0.12 eV/Å. Atoms tagged 0 stayed where the potentials put them, and those tagged 2 moved as one body. The undoped stacks' and crystalline oxides' values were calculated beforehand in the DFT code, with the same PAW files. A threshold shift is the vacuum step of a blank, which is the same stack with a layer of HfO₂, less this stack's. The blank's layer has as many cations as this one. What HSE06 adds to the blank is taken from a blank with eight. No cell was tested for whether bonds still join the silica to the hafnia.", "check_against_measurements": "At this dose the method failed its check. With La, Al and Y, mean shifts from the blank were 0.165 V off, where predicting no shift gives 0.166, though the three came out in the measured order. From the stack with no layer, which wasn't the check's zero, they were 0.05 V off. The measured values were interpolated or scaled from other doses, and the other elements and quantities are unchecked at this one. No measured shift was compared for Ra.", "limits": "There is no silicon channel, gate metal or fixed charge, and the layer was put at the interface by hand. The potentials have no explicit long-range electrostatics. PET-MAD's energies favour large dipoles more than r²SCAN's do, so it probably exaggerates differences between layers. The slab's free faces can set its gap. The melt's height is fixed by an assumed volume for each oxide, which the added thickness mostly repeats.", "note": "This is one small glass. Its step scatters from glass to glass by 0.6 to 1.2 V, depending on the layer, so only the mean of many is a prediction. A state's shares are as the DFT code divides it among the atoms, and another division would give other shares.", "zero_of_the_shifts": "The blank only adds HfO₂ to HfO₂, which should shift nothing, yet its vacuum step lies 0.21 ± 0.05 V from that of the stack with no layer, for an unknown cause. So the zero of these shifts is unsure by about that much, and those from the blank were mostly more negative than the measured ones.", "threshold_shift_of_all_cells_V": {"mean": -0.875, "standard_error": 0.082, "cells": 128, "mean_from_the_stack_with_no_layer": -0.662}, "r2SCAN": {"vacuum_step_hafnia_less_silica_eV": -1.507, "slab_gap_eV": 3.998, "highest_filled_state_shares": {"O": 0.94, "Si": 0.04, "Hf": 0.0, "Ra": 0.01}, "lowest_empty_state_shares": {"O": 0.39, "Si": 0.0, "Hf": 0.6, "Ra": 0.01}, "threshold_shift_V": -0.573, "largest_force_left_eV_per_angstrom": 0.116, "dopants": {"Ra": {"effective_coordination_number": 5.41, "oxygen_bond_angstrom": 2.78, "share_of_its_oxygens_on_Si": 0.29, "share_of_its_oxygens_on_Hf": 0.86}}, "Si_O_Si_bridges": 43, "oxygens_on_one_Si": 10, "O_O_bonds": 0}, "structure_from_the_learned_potentials": {"cell_angstrom": [10.5, 10.5, 29.0], "elements": "O O O O O Si O Si O O O O Si O Si O Si O Si O O O O Si O Si Si Si O Si O O O Si O Si Si O Si Si O O Si O O Si O Si O O O O O O O Si Si O O O O Si O O O O O O Si O O Si O Hf O O O O Hf Hf O O Hf O O Hf O O Hf O Hf O O O O O Hf O Hf O O O O O O O Hf O O O Hf Hf Hf O O Hf O Hf Hf O O O Hf Hf Hf O O O O O O Hf Hf Hf O O Hf O O O O O O Hf O O Ra Ra O O Ra Ra", "tags": "00010111010101100110000000010110111000000010110111001100010111111011110112222121121122112121222212112222122121122112121222111122211211121111121211111111", "positions_angstrom": [[1.98, 3.914, 8.214], [7.871, 2.614, 8.332], [5.545, 5.747, 6.836], [4.978, 8.085, 10.626], [4.013, 0.08, 6.256], [3.786, 0.773, 11.609], [4.136, 1.851, 10.389], [0.533, 4.877, 11.888], [9.98, 6.447, 5.454], [1.499, 5.89, 12.649], [4.756, 4.007, 8.603], [10.433, 0.867, 12.857], [0.583, 4.335, 8.943], [7.167, 9.388, 10.22], [5.078, 8.718, 12.121], [0.914, 9.46, 9.193], [7.845, 2.907, 6.717], [3.021, 1.434, 12.796], [1.9, 0.123, 9.75], [8.814, 4.104, 6.196], [8.344, 1.584, 5.881], [6.611, 7.559, 8.513], [1.002, 4.284, 5.8], [5.262, 9.753, 6.872], [1.362, 9.98, 6.68], [8.335, 0.04, 6.404], [10.143, 5.045, 6.294], [0.026, 1.879, 11.594], [5.351, 8.254, 6.248], [8.972, 1.294, 18.73], [0.656, 3.275, 12.19], [2.798, 0.661, 8.507], [9.504, 5.266, 12.322], [7.826, 8.547, 11.442], [6.651, 8.414, 12.608], [9.176, 7.733, 6.092], [5.084, 4.227, 7.034], [10.095, 8.07, 7.389], [2.203, 3.553, 6.626], [0.196, 9.522, 7.745], [6.27, 3.27, 6.466], [4.989, 9.603, 8.459], [10.037, 9.854, 13.234], [9.394, 0.018, 7.659], [8.988, 2.114, 11.019], [4.799, 3.295, 10.069], [2.123, 1.965, 6.321], [5.79, 4.085, 12.052], [9.112, 9.259, 12.071], [4.371, 4.408, 11.24], [6.756, 10.362, 6.743], [8.835, 9.25, 5.475], [5.547, 3.518, 13.507], [8.252, 7.094, 10.904], [10.26, 2.956, 9.116], [2.582, 0.539, 6.908], [6.294, 7.138, 6.966], [2.914, 10.078, 10.87], [7.734, 7.048, 6.285], [5.741, 3.366, 17.692], [8.394, 4.573, 10.049], [8.255, 5.545, 11.328], [6.898, 5.283, 12.188], [5.052, 10.344, 12.134], [0.995, 1.234, 10.489], [10.331, 5.324, 7.897], [6.31, 3.132, 10.773], [0.815, 5.114, 10.32], [8.714, 3.01, 9.662], [9.338, 9.878, 14.72], [3.7, 4.014, 6.218], [5.906, 8.685, 9.43], [3.441, 2.404, 17.567], [1.856, 7.386, 22.018], [5.353, 0.703, 23.546], [0.105, 1.017, 21.72], [5.352, 3.51, 23.484], [1.97, 8.006, 15.684], [8.856, 2.136, 22.013], [1.989, 1.128, 18.149], [2.74, 5.711, 14.952], [1.853, 0.704, 23.541], [3.93, 3.516, 19.253], [0.836, 8.908, 13.62], [5.357, 8.763, 23.492], [5.357, 7.387, 22.023], [3.656, 7.694, 17.834], [1.603, 10.098, 19.414], [3.606, 10.052, 23.117], [1.708, 7.605, 19.839], [0.107, 10.054, 23.116], [8.326, 4.852, 18.221], [3.605, 1.018, 21.726], [8.856, 5.951, 23.543], [5.351, 5.95, 23.546], [7.11, 8.795, 21.541], [0.072, 8.828, 19.463], [0.105, 6.27, 21.724], [5.448, 1.249, 17.645], [5.539, 4.952, 19.637], [1.854, 5.95, 23.539], [3.605, 6.27, 21.723], [1.852, 3.51, 23.478], [7.105, 6.271, 21.731], [1.566, 0.366, 16.303], [3.599, 3.54, 21.529], [0.103, 4.799, 23.108], [8.788, 2.422, 19.925], [0.105, 8.79, 21.538], [7.066, 7.368, 17.984], [0.518, 9.353, 15.807], [3.602, 4.8, 23.11], [5.354, 2.136, 22.017], [8.902, 10.254, 19.354], [5.129, 5.908, 16.391], [7.107, 10.053, 23.122], [5.436, 2.201, 19.874], [1.854, 2.135, 22.01], [7.189, 8.815, 19.4], [1.859, 8.761, 23.487], [8.854, 3.512, 23.482], [0.1, 3.541, 21.525], [2.462, 6.315, 16.79], [5.242, 6.382, 18.234], [2.308, 7.272, 13.766], [6.415, 9.992, 18.103], [7.104, 3.544, 21.531], [7.106, 1.021, 21.732], [8.857, 8.762, 23.495], [8.381, 6.676, 15.659], [5.306, 7.947, 19.853], [7.104, 4.801, 23.115], [7.056, 3.548, 19.237], [3.398, 8.893, 19.415], [8.951, 7.575, 19.795], [8.86, 0.704, 23.543], [9.011, 6.634, 17.401], [2.122, 2.48, 19.771], [3.125, 5.151, 18.363], [5.384, 0.951, 15.784], [7.662, 1.781, 17.885], [3.614, 8.794, 21.536], [10.1, 8.567, 17.448], [8.857, 7.39, 22.023], [4.044, 8.026, 13.152], [10.424, 1.569, 18.09], [7.039, 4.378, 15.423], [0.381, 4.453, 19.235], [0.507, 6.009, 17.161], [3.835, 0.058, 18.434], [3.327, 2.818, 14.7], [6.657, 9.098, 15.428]]}, "structure_after_r2SCAN": {"cell_angstrom": [10.5, 10.5, 29.0], "elements": "O O O O O Si O Si O O O O Si O Si O Si O Si O O O O Si O Si Si Si O Si O O O Si O Si Si O Si Si O O Si O O Si O Si O O O O O O O Si Si O O O O Si O O O O O O Si O O Si O Hf O O O O Hf Hf O O Hf O O Hf O O Hf O Hf O O O O O Hf O Hf O O O O O O O Hf O O O Hf Hf Hf O O Hf O Hf Hf O O O Hf Hf Hf O O O O O O Hf Hf Hf O O Hf O O O O O O Hf O O Ra Ra O O Ra Ra", "tags": "00010111010101100110000000010110111000000010110111001100010111111011110112222121121122112121222212112222122121122112121222111122211211121111121211111111", "positions_angstrom": [[1.98, 3.914, 8.214], [7.871, 2.614, 8.332], [5.545, 5.747, 6.836], [5.018, 8.092, 10.613], [4.013, 0.08, 6.256], [3.823, 0.791, 11.61], [4.196, 1.858, 10.382], [0.586, 4.905, 11.9], [9.98, 6.447, 5.454], [1.543, 5.884, 12.724], [4.756, 4.007, 8.603], [10.472, 0.883, 12.836], [0.583, 4.335, 8.943], [7.212, 9.404, 10.233], [5.126, 8.729, 12.105], [0.914, 9.46, 9.193], [7.845, 2.907, 6.717], [3.114, 1.463, 12.821], [1.899, 0.131, 9.756], [8.814, 4.104, 6.196], [8.344, 1.584, 5.881], [6.611, 7.559, 8.513], [1.002, 4.284, 5.8], [5.262, 9.753, 6.872], [1.362, 9.98, 6.68], [8.335, 0.04, 6.404], [10.143, 5.045, 6.294], [0.048, 1.905, 11.589], [5.351, 8.254, 6.248], [9.444, 1.684, 18.823], [0.668, 3.3, 12.184], [2.798, 0.661, 8.507], [9.55, 5.315, 12.289], [7.874, 8.583, 11.485], [6.678, 8.408, 12.618], [9.176, 7.733, 6.092], [5.084, 4.227, 7.034], [10.095, 8.07, 7.389], [2.203, 3.553, 6.626], [0.196, 9.522, 7.745], [6.27, 3.27, 6.466], [4.989, 9.603, 8.459], [10.134, 9.891, 13.33], [9.394, 0.018, 7.659], [9.0, 2.143, 11.026], [4.858, 3.301, 10.077], [2.123, 1.965, 6.321], [5.91, 4.113, 12.03], [9.1, 9.267, 12.262], [4.461, 4.399, 11.259], [6.756, 10.362, 6.743], [8.835, 9.25, 5.475], [5.791, 3.56, 13.497], [8.365, 7.172, 10.877], [10.26, 2.956, 9.116], [2.582, 0.539, 6.908], [6.294, 7.138, 6.966], [2.916, 10.111, 10.877], [7.734, 7.048, 6.285], [6.179, 3.724, 17.761], [8.454, 4.621, 10.004], [8.325, 5.614, 11.274], [6.945, 5.376, 12.084], [5.094, 10.35, 12.091], [1.004, 1.261, 10.469], [10.331, 5.324, 7.897], [6.396, 3.151, 10.727], [0.859, 5.12, 10.317], [8.709, 3.03, 9.668], [9.609, 10.038, 14.874], [3.7, 4.014, 6.218], [5.944, 8.708, 9.433], [3.881, 2.758, 17.627], [2.352, 7.807, 22.119], [5.85, 1.124, 23.647], [0.602, 1.438, 21.82], [5.849, 3.931, 23.585], [2.348, 8.281, 15.665], [9.353, 2.557, 22.114], [2.444, 1.486, 18.238], [2.987, 5.872, 15.046], [2.35, 1.124, 23.642], [4.416, 3.882, 19.3], [0.96, 8.956, 13.64], [5.854, 9.184, 23.593], [5.853, 7.808, 22.123], [4.069, 8.11, 17.936], [2.066, 10.475, 19.515], [4.103, 10.473, 23.218], [2.202, 8.002, 19.96], [0.604, 10.475, 23.216], [8.779, 5.201, 18.276], [4.102, 1.439, 21.827], [9.353, 6.372, 23.644], [5.848, 6.371, 23.646], [7.606, 9.216, 21.642], [0.551, 9.179, 19.541], [0.602, 6.691, 21.824], [5.914, 1.592, 17.698], [6.037, 5.333, 19.679], [2.351, 6.371, 23.64], [4.102, 6.691, 21.824], [2.348, 3.932, 23.579], [7.602, 6.692, 21.831], [1.951, 0.65, 16.406], [4.096, 3.961, 21.629], [0.6, 5.22, 23.209], [9.254, 2.803, 20.026], [0.602, 9.212, 21.638], [7.548, 7.748, 18.058], [0.9, 9.642, 15.845], [4.098, 5.221, 23.21], [5.851, 2.557, 22.118], [9.394, 10.643, 19.433], [5.526, 6.479, 16.441], [7.603, 10.474, 23.222], [5.912, 2.597, 19.982], [2.351, 2.556, 22.111], [7.671, 9.189, 19.473], [2.355, 9.182, 23.588], [9.351, 3.933, 23.583], [0.597, 3.962, 21.626], [2.926, 6.673, 16.842], [5.665, 6.793, 18.32], [2.394, 7.311, 13.793], [6.883, 10.35, 18.185], [7.6, 3.965, 21.632], [7.602, 1.442, 21.833], [9.354, 9.184, 23.596], [8.831, 6.905, 15.707], [5.783, 8.323, 19.944], [7.6, 5.222, 23.215], [7.533, 3.922, 19.289], [3.861, 9.287, 19.52], [9.426, 7.976, 19.926], [9.357, 1.125, 23.644], [9.45, 6.949, 17.443], [2.638, 2.83, 19.875], [3.659, 5.536, 18.42], [5.808, 1.244, 15.868], [8.127, 2.164, 17.985], [4.111, 9.215, 21.637], [10.563, 8.903, 17.525], [9.353, 7.81, 22.124], [4.078, 8.036, 13.104], [10.895, 1.997, 18.192], [7.288, 4.636, 15.4], [0.836, 4.726, 19.28], [0.993, 6.403, 17.291], [4.294, 0.442, 18.533], [3.579, 2.879, 14.753], [6.863, 9.2, 15.509]]}, "run_times": ["melt and quench of 2 cells with the learned potential PET-MAD, 64 runs (152 atoms): 1,861 to 4,522 s each on 4 vCPUs (AMD EPYC, Intel Xeon).", "r²SCAN relaxation, 128 runs (152 atoms): 225 to 1,373 s each on 16 vCPUs (AMD EPYC, Intel Xeon).", "HSE06 single point, 4 runs (152 atoms): 377 to 443 s each on 16 vCPUs (AMD EPYC)."]}